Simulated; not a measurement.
{"formula": "Mg2ZnO3", "space_group": "Cmc2_1", "property": "Seebeck coefficient against doping and temperature", "of": {"carriers": "electrons"}, "method": {"name": "Boltzmann equation at a constant relaxation time, on HSE06's bands with spin–orbit coupling, as our own script fitted them to its levels and r²SCAN's", "program": "The DFT code and BoltzTraP2 26.3.1", "known_error": "In our only tests with gaps over 1 eV in r²SCAN, on three oxides and TiCoSb, whose gaps reach 2.2 eV, it fell short of all 14 measured coefficients, typically by a third."}, "notes": ["BoltzTraP2 interpolated the bands from 123 k-points that symmetry leaves distinct, and misses further points near the edges by about 1 meV.", "Each mass is that of one parabolic band with as many electrons and the same conductivity or Seebeck coefficient.", "The values without an axis are for grains of all orientations side by side.", "While one sign of carrier conducts, the coefficient depends on how the relaxation time changes with energy, and not on its length. The second set of values has scattering in proportion to the density of states, which in doped crystals missed measurements by more, nearly always falling short, and sometimes had the wrong sign.", "The highest power factor is sought among the dopings of 10¹⁷ to 10²¹ per cm³ that give the coefficient the carriers' own sign, and leave the Fermi level within 0.5 eV of the gap.", "Doping only moves the Fermi level in the static crystal's bands, which is crude at 10²¹ per cm³. Phonon drag and polarons are left out, and whether the crystal can be so doped or so heated isn't calculated.", "The remaining notes are on the crystal's structure and ground state.", "The gap in r²SCAN is typically 20 to 30% too narrow, by our tests."], "caution": "Some of these results are doubtful; see the notes after them.", "structure": {"cell": {"a": 9.781, "b": 5.645, "c": 5.131}, "sites": [["Mg", "8b", 0.1663, 0.168, 0], ["Zn", "4a", 0, 0.3324, 0.4979], ["O", "4a", 0, 0.3329, 0.8865], ["O", "8b", 0.1677, 0.1648, 0.3856]], "relaxed_in": "r²SCAN", "starting_structure": "a calculated one from the Alexandria database"}, "values": {"net_doping_per_cm3": [1e+18, 1e+19, 1e+20, 1e+21], "seebeck_coefficient_microvolt_per_K": {"300 K": [-356, -171, -49, null], "600 K": [-446, -253, -93, null], "900 K": [-500, -304, -130, null]}, "seebeck_coefficient_with_scattering_by_density_of_states_microvolt_per_K": {"300 K": [-308, -131, -30, null], "600 K": [-397, -207, -61, null], "900 K": [-450, -256, -90, null]}, "seebeck_coefficient_by_axis_microvolt_per_K": {"a": {"300 K": [-356, -171, -49, null], "600 K": [-446, -253, -93, null], "900 K": [-500, -304, -130, null]}, "b": {"300 K": [-356, -171, -49, null], "600 K": [-446, -253, -93, null], "900 K": [-500, -304, -130, null]}, "c": {"300 K": [-356, -171, -49, null], "600 K": [-446, -253, -93, null], "900 K": [-500, -304, -130, null]}}, "conductivity_over_relaxation_time_1e18_per_ohm_m_s": {"300 K": [0.081, 0.8, 7.5, null], "600 K": [0.078, 0.78, 7.4, null], "900 K": [0.076, 0.76, 7.3, null]}, "conductivity_over_relaxation_time_by_axis_1e18_per_ohm_m_s": {"a": {"300 K": [0.08, 0.79, 7.5, null], "600 K": [0.078, 0.77, 7.4, null], "900 K": [0.076, 0.76, 7.3, null]}, "b": {"300 K": [0.08, 0.8, 7.5, null], "600 K": [0.078, 0.78, 7.4, null], "900 K": [0.076, 0.76, 7.3, null]}, "c": {"300 K": [0.081, 0.81, 7.6, null], "600 K": [0.079, 0.79, 7.5, null], "900 K": [0.077, 0.77, 7.3, null]}}, "fermi_level_above_the_conduction_band_bottom_eV": {"300 K": [-0.04, 0.04, 0.22, null], "600 K": [-0.14, -0.01, 0.21, null], "900 K": [-0.26, -0.07, 0.19, null]}, "conductivity_mass_in_electron_masses": {"300 K": [0.35, 0.35, 0.38, null], "600 K": [0.36, 0.36, 0.38, null], "900 K": [0.37, 0.37, 0.39, null]}, "seebeck_mass_in_electron_masses": {"300 K": [0.34, 0.34, 0.35, null], "600 K": [0.35, 0.35, 0.36, null], "900 K": [0.35, 0.35, 0.36, null]}, "highest_power_factor_over_relaxation_time_1e10_W_per_m_K2_s": {"300 K": 2.4, "600 K": 6.8, "900 K": 12}, "doping_at_that_power_factor_per_cm3": {"300 K": 2e+19, "600 K": 5e+19, "900 K": 9e+19}, "seebeck_coefficient_at_that_power_factor_microvolt_per_K": {"300 K": -129, "600 K": -131, "900 K": -134}, "gap_of_these_bands_eV": 4.3}, "ground_state": {"method": "r²SCAN", "program": "dft", "energy_above_hull_meV_per_atom": 72, "magnetic_order": "none"}, "notes_on_the_results": {"notes": ["The bands are r²SCAN's, corrected by a fit to HSE06's own levels at 42 k-points. Near the edges the fit misses a point that is left out of it by about 4 meV, on average.", "The bands have a gap of 4.30 eV, against a gap of 3.18 eV in r²SCAN with spin–orbit coupling.", "Within 0.3 eV of their bottom, the conduction bands have minima at Γ (one valley).", "A null Seebeck coefficient at one doping is where the Fermi level would lie over 0.5 eV beyond the gap, which wasn't calculated.", "The remaining notes are on the crystal's structure and ground state.", "Another structure of this formula, one from the Materials Project in space group P-3m1, lies 38 meV per atom below the crystal."]}, "run_times": {"this_property": ["r²SCAN+SOC single point with band energies, 5 runs (12 atoms, 72 k-points): from 8 s (bands at 31 k-points) to 21 s (bands at 58 k-points) on 16 vCPUs, summing to 63 s.", "Gaussian-process model of a hybrid's correction to the bands, 3 runs: 1 to 2 s each on 4 vCPUs (AMD EPYC), summing to 5 s.", "HSE06+SOC single point with band energies, 2 runs (12 atoms, 36 k-points, light settings): 65 s (bands at 12 k-points) and 68 s (bands at 18 k-points) on 16 vCPUs (AMD EPYC).", "BoltzTraP2, band interpolation and Boltzmann transport (12 atoms, 18 bands, 123 irreducible k-points): 11 s on 4 vCPUs (AMD EPYC).", "BoltzTraP2, band interpolation and search for valleys (12 atoms, 18 bands, 123 irreducible k-points): 4 s on 4 vCPUs (AMD EPYC).", "Together these used 54 vCPU-minutes."]}}